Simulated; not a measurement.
{"formula": "TlInPaBr6", "space_group": "P-31c", "property": "orbital make-up of the electronic states", "method": {"name": "r²SCAN+rVV10, with Löwdin's projections of the states", "program": "our DFT code", "known_error": "In our tests on 61 crystals, our DFT code and VASP agreed within 0.05 eV on a centre and 1 point on a share nine times in ten, but another choice of orbitals often changes a share by 10 to 60% of itself, and typically moves a centre by 0.1 eV, or by 0.3 for an early metal's d and 0.7 for a metal's p."}, "notes": ["Our DFT code projects the states on free atoms' orbitals, made orthogonal by Löwdin's method, and our own script averages over energy, so counts and shares are approximate.", "A shell's centre is the mean energy of the middle 80% of its filled states, over all its element's atoms, and its marks are the means around their 10% and 90% points. Its count includes its share of the bonds, so a formally empty shell has one too.", "Energies are from the valence-band top, and states are counted down to −12 eV, or −17 for Tl 6s, Tl 6p, In 5s, In 5p, Pa 6d and Br 4p. A shell may have gaps between its marks, so its centre is a mean and needn't be a level. Weight in a distant band can pull a mark far out, and the centre too.", "In reality the 5f states of Pa are much changed by spin–orbit coupling and by correlation, which are left out, so their figures are only a rough guide.", "The shares of the highest filled and the lowest empty state are means over any states that are degenerate with them. Those within 0.3 eV can differ, since a flatter band nearby can outweigh that state.", "The rest of the states lies in shells that aren't named, such as most elements' outer s, or in no orbital, as between the atoms. Most metals' empty p shells aren't projected on, so their neighbours' counts and shares take in part of that weight.", "The d shell of Pa is wide enough to take in part of the neighbours' states, so its weight in the filled states can be too high.", "These states are calculated without spin–orbit coupling, which would split Br 4p, In 5p and Tl 6p.", "The remaining notes are on the crystal's structure and ground state.", "Few compounds of Pa have been made, so a missing competing phase is likelier than usual.", "A partly filled 5f shell has several states in r²SCAN, and a calculation can end in one that is up to 0.1 eV per atom above the lowest, with another gap and another ranking of the magnetic orders.", "r²SCAN puts the filled 5f levels of protactinium too high and the empty ones too low, so the real gap may be much wider than r²SCAN's, as it was by 1.5 to 2 eV in our tests of three dioxides.", "With spin–orbit coupling a gap in r²SCAN+rVV10 is usually too narrow, so it needn't be nearer the real one than the gap without.", "r²SCAN+rVV10 can choose the wrong magnetic order, or give one to a crystal that really has none."], "caution": "The crystal's structure or ground state is in some doubt; see the notes after the results.", "structure": {"cell": {"a": 8.001, "c": 12.547}, "sites": [["Tl", "2b", 0, 0, 0], ["In", "2c", "1/3", "2/3", 0.25], ["Pa", "2d", "2/3", "1/3", 0.25], ["Br", "12i", 0.0412, 0.3804, 0.6236]], "relaxed_in": "r²SCAN+rVV10", "starting_structure": "a calculated one from the Alexandria database"}, "values": {"filled_shells": {"Tl 6s": {"electrons_per_atom": 2.0, "centre_eV": -5.15, "lower_mark_eV": -6.2, "upper_mark_eV": -2.3}, "Tl 6p": {"electrons_per_atom": 0.7, "centre_eV": null, "lower_mark_eV": null, "upper_mark_eV": -3.1}, "In 5s": {"electrons_per_atom": 2.0, "centre_eV": -3.17, "lower_mark_eV": -5.3, "upper_mark_eV": -1.3}, "In 5p": {"electrons_per_atom": 0.8, "centre_eV": null, "lower_mark_eV": null, "upper_mark_eV": -3.1}, "Pa 6d": {"electrons_per_atom": 2.2, "centre_eV": null, "lower_mark_eV": null, "upper_mark_eV": -2.9}, "Pa 5f": {"electrons_per_atom": 1.8, "centre_eV": -1.23, "lower_mark_eV": -3.5, "upper_mark_eV": 0.0}, "Br 4p": {"electrons_per_atom": 5.3, "centre_eV": -3.45, "lower_mark_eV": -4.7, "upper_mark_eV": -2.5}}, "shares_within_0.3_eV_of_the_valence_band_top_percent": {"Pa 5f": 100}, "shares_within_0.3_eV_of_the_conduction_band_bottom_percent": {"Pa 5f": 86, "Br 4p": 10, "Tl 6p": 1, "the rest": 3}, "shares_of_the_highest_filled_state_percent": {"Pa 5f": 100}, "shares_of_the_lowest_empty_state_percent": {"Pa 5f": 86, "Br 4p": 8, "Tl 6p": 4, "the rest": 3}, "other_spins_edge_below_the_valence_band_top_eV": 1.18, "other_spins_edge_above_the_conduction_band_bottom_eV": 0.42, "top_and_bottom_have_opposite_spins": false}, "ground_state": {"method": "r²SCAN+rVV10", "program": "our DFT code", "energy_above_hull_meV_per_atom": 44, "magnetic_order": "ferromagnetic", "kind_of_order_is_decided_in_this_method": false}, "notes_on_the_results": {"notes": ["Part of Tl 6p lies far down, among the s bands, which pull its lower mark down to −15.5 eV, and can pull its centre too, which comes out at −5.73 eV, so neither is given as a value.", "Part of In 5p lies far down, among the s bands, which pull its lower mark down to −15.5 eV, and can pull its centre too, which comes out at −5.33 eV, so neither is given as a value.", "Part of Pa 6d lies far down, among the s bands, which pull its lower mark down to −15.7 eV, and can pull its centre too, which comes out at −5.68 eV, so neither is given as a value.", "The remaining notes are on the crystal's structure and ground state.", "The ground state's moments on protactinium are the spins alone, without the orbital moments that spin–orbit coupling brings. The real moments on protactinium, and their order, may be quite different, or they may vanish.", "The magnetic order is undecided, since the lowest states are too close to rank with confidence. The spins lie 7.8 Å or more apart and hardly couple, so they would be paramagnetic at all but the lowest temperatures."]}, "run_times": {"this_property": ["Our DFT code, r²SCAN+rVV10 single point with density of states (18 atoms, 48 k-points, 320-point k-mesh for the density of states, spin-polarised): 44 s on 16 vCPUs (AMD EPYC)."]}}